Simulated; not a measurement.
{"formula": "MoO2(TeO3)", "space_group": "Cc", "property": "band gap", "method": {"name": "HSE06, without phonons or spin–orbit coupling, but for the values that name the coupling", "program": "dft", "known_error": "In our tests on 25 oxides of early transition metals to which it gave 2 to 4 eV, HSE06 missed the measured gap, mostly an edge of absorption, by 0.4 eV on average, and was usually too wide."}, "notes": ["The change that spin–orbit coupling makes to the gap is from HSE06 made self-consistent with it.", "Coordinates of k are in the reciprocal axes of the conventional cell."], "values": {"band_gap_eV": 3.23, "gap_type": "indirect", "valence_top_at": "Γ", "conduction_bottom_at": "zone-boundary point k = (1, 0, 0)", "least_direct_gap_eV": 3.28, "least_direct_gap_at": "Γ", "band_gap_with_spin_orbit_eV": 3.22, "least_direct_gap_with_spin_orbit_eV": 3.28}, "structure": {"cell": {"a": 8.548, "b": 6.624, "c": 7.639, "beta": 111.62}, "sites": [["Mo", "4a", 0, 0.0122, 0], ["Te", "4a", 0.021, 0.465, 0.3025], ["O", "4a", 0.0216, 0.2882, 0.1049], ["O", "4a", 0.2113, 0.036, 0.608], ["O", "4a", 0.2498, 0.4433, 0.4473], ["O", "4a", 0.4459, 0.2263, 0.941], ["O", "4a", 0.4844, 0.4226, 0.2736]], "relaxed_in": "r²SCAN", "starting_structure": "a calculated one from the Alexandria database"}, "ground_state": {"method": "r²SCAN", "program": "dft", "energy_above_hull_meV_per_atom": 47, "band_gap_eV": 2.39, "band_gap_with_spin_orbit_eV": 2.38, "magnetic_order": "none"}, "run_times": {"this_property": ["HSE06 single point with band energies, 2 runs (14 atoms): 9 s (18 k-points, bands at 2 k-points) and 14 s (48 k-points, bands at 6 k-points) on 16 vCPUs (AMD EPYC).", "HSE06+SOC single point with band energies (14 atoms, 18 k-points, bands at 2 k-points): 57 s on 16 vCPUs (AMD EPYC).", "Together these used 21 vCPU-minutes."]}}